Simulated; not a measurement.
{"series": "Ir(CH3C(O)CC(CH3)O)*, on the clean faces of conductors", "what_changes": "the face", "about": "These values are gathered from the members' own records, and the series may have further members that aren't given here. A pair of members is compared in the methods that have both. The methods disagree on it if two put it in opposite orders, each by more than any stated margin, and it's otherwise too close to tell if one is within that margin. Signs are counted likewise. A percentage is null where the mean size is within the margin. Agreement between methods doesn't show that they're right.", "quantities": [{"quantity": "the energy of Ir(solid) + 5 CH4(g) + 2 H2O(g) → Ir(CH3C(O)CC(CH3)O)* + 9 H2(g), in eV", "methods_and_checks": ["Plane-wave PAW DFT. rev-vdW-DF2 made the structures and vibrations, from starts that learned potentials proposed, and r²SCAN+rVV10, optB88-vdW and RPBE are single points on those structures. optB88-vdW is close kin to rev-vdW-DF2, so their agreement shows little, and RPBE has no dispersion, so it binds large fragments too weakly. A star marks what is adsorbed. Each fragment is alone in its cell on a clean face, where a film that grows is crowded and rough. Energies are electronic, with no zero-point energy unless they say so. Against 9 binding energies of H, O and small molecules on Ru, Rh and Ir, derived from measurements, the mean absolute error was 0.33 eV (29% of the mean size) in rev-vdW-DF2, 0.49 (43%) in r²SCAN+rVV10, 0.33 (29%) in optB88-vdW and 0.29 (25%) in RPBE. In rev-vdW-DF2, all of them were too strong. RPBE's error is mostly that of NH₃ and two alkanes, which it binds too weakly or not at all. In rev-vdW-DF2, 7 differences between them of over 0.2 eV (0.61 on average) were 25% off, and 100% had the right sign. So rev-vdW-DF2 missed our pass mark (0.2 eV and 25%, with differences under 50% off and 85% right in sign). Trends between faces are barely tested. No measured case had a halogen, a precursor or a large ligand, or was on Mo or a compound. In all 26 whole reactions that were checked against tabulated enthalpies (of metal halides, carbonyls and RuO₄), all four methods put the way from the gaseous precursor to the film too far uphill, by a mean 1.6 to 1.9 eV a molecule (47% to 57% of the mean size). Their spread doesn't show this error, and how it's shared among the steps is unknown."], "members": [{"member": "Ir(111)", "rev-vdW-DF2": 5.81, "r²SCAN+rVV10": 6.27, "optB88-vdW": 5.67, "RPBE": 8.08}, {"member": "Ir(211)", "rev-vdW-DF2": 4.28, "r²SCAN+rVV10": 4.63, "optB88-vdW": 4.23, "RPBE": 6.57}], "agreement": {"margin": 0.05, "all methods but RPBE": {"on_each_member's_sign": {"agree": 2, "disagree": 0}, "on_each_pair's_order": {"agree": 1, "disagree": 0}}, "all methods": {"on_each_member's_sign": {"agree": 2, "disagree": 0}, "on_each_pair's_order": {"agree": 1, "disagree": 0}}, "r²SCAN+rVV10 against rev-vdW-DF2": {"on_each_member's_sign": {"agree": 2, "disagree": 0}, "on_each_pair's_order": {"agree": 1, "disagree": 0}, "mean_difference": 0.405, "mean_absolute_difference_as_percent_of_the_mean_size": 8.0, "mean_absolute_difference_in_changes_between_members_as_percent_of_their_mean_size": 7.2}, "optB88-vdW against rev-vdW-DF2": {"on_each_member's_sign": {"agree": 2, "disagree": 0}, "on_each_pair's_order": {"agree": 1, "disagree": 0}, "mean_difference": -0.095, "mean_absolute_difference_as_percent_of_the_mean_size": 1.9, "mean_absolute_difference_in_changes_between_members_as_percent_of_their_mean_size": 5.9}, "RPBE against rev-vdW-DF2": {"on_each_member's_sign": {"agree": 2, "disagree": 0}, "on_each_pair's_order": {"agree": 1, "disagree": 0}, "mean_difference": 2.28, "mean_absolute_difference_as_percent_of_the_mean_size": 45.2, "mean_absolute_difference_in_changes_between_members_as_percent_of_their_mean_size": 1.3}}}]}